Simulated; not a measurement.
{"formula": "SrNi2(AsO4)2·2H2O", "space_group": "C2/m", "property": "band gap and magnetic moments under pressure", "method": {"name": "r²SCAN+U (U = 2.4 eV on Ni), from cells of slightly less and more volume with the shape and atoms relaxed, at 0 K", "program": "dft", "known_error": "In our tests of r²SCAN on nine mostly stiff crystals without moments, the gap's dE/d ln V was on average 1.0 eV from the measured one and its dE/dP 7 meV per GPa, though a soft crystal's error per GPa can be many times that, and those tests say nothing of a magnet's slopes."}, "notes": ["The remaining notes are on the crystal's structure and ground state.", "In our tests on oxides of divalent Mn or Ni, the gap in r²SCAN with a U was mostly too narrow, by up to 1.8 eV.", "r²SCAN+U can choose the wrong magnetic order, or give one to a crystal that really has none."], "caution": "Some of these results are doubtful; see the notes after them.", "structure": {"cell": {"a": 9.218, "b": 6.164, "c": 7.544, "beta": 114.37}, "sites": [["Sr", "2a", 0, 0, 0], ["Ni", "4f", 0.25, 0.25, 0.5], ["H", "4i", 0.0779, 0, 0.6312], ["H", "4i", 0.2502, 0, 0.7855], ["As", "4i", 0.416, 0, 0.2248], ["O", "4i", 0.1848, 0, 0.6363], ["O", "4i", 0.2832, 0, 0.9928], ["O", "4i", 0.2992, 0, 0.3525], ["O", "8j", 0.029, 0.2721, 0.2738]], "relaxed_in": "r²SCAN+U (U = 2.4 eV on Ni)", "starting_structure": "a calculated one from the Open Quantum Materials Database"}, "values": {"gap_slope_with_pressure_meV_per_GPa": 26.4, "gap_slope_with_log_volume_eV": -2.66, "least_direct_gap_slope_with_log_volume_eV": -2.66, "log_moment_slope_with_log_volume": -0.01, "hydrostatic_bulk_modulus_GPa": 101}, "ground_state": {"method": "r²SCAN+U", "program": "dft", "energy_above_hull_meV_per_atom": 0, "band_gap_eV": 3.86, "magnetic_order": "antiferromagnetic"}, "notes_on_the_results": {"notes": ["With 2% less and more volume (steps of 0.02 in ln V), and the shape and atoms relaxed, in the same magnetic order, the pressure changes by +2.12 and −1.92 GPa, which is a bulk modulus of 101 GPa. Each 1% of volume changes a by 0.34%, b by 0.40% and c by 0.28%, and the angles too.", "The r²SCAN+U gap changes by +53 meV when squeezed and by −54 meV when stretched, so dE/d ln V is −2.66 eV and dE/dP is 26.4 meV per GPa.", "The gap stays direct, so the least direct gap has nearly the same slope.", "The integral of the spin density's size, which is 0.21 μB per atom, changes by +0.01% when squeezed and by −0.02% when stretched, so d ln m/d ln V is −0.01.", "Its elastic constants didn't settle whether the structure is mechanically stable, and these results are for it with its symmetry kept."]}, "run_times": {"this_property": ["r²SCAN+U relaxation in a fixed cell, 7 runs (38 atoms, 96 k-points, spin-polarised): from 65 s (4 steps) to 2.5 min (7 steps) on 16 vCPUs (Intel Xeon), summing to 12 min.", "r²SCAN+U single point with band energies, 3 runs (38 atoms, 96 k-points, spin-polarised): from 25 s (bands at 36 k-points) to 46 s (bands at 49 k-points) on 16 vCPUs, summing to 1.8 min.", "Together these used 3.6 vCPU-hours."]}}